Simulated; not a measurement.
{"formula": "CdCO3", "space_group": "R-3c", "property": "the elastic constants, and the bulk, shear and Young's moduli", "method": {"name": "small strains, starting from the crystal as relaxed in optB88-vdW", "program": "VASP 6.6.1", "run_in": "optB88-vdW", "as_run": ["VASP strained the relaxed crystal, in optB88-vdW."], "by_quantity": ["bulk modulus: optB88-vdW, Hill's mean"], "in_general": "The cell is strained slightly along each independent direction, its atoms are relaxed, and the elastic constants are read from the stresses, in the ground state's own method and magnetic order. The moduli are Hill's means for a dense polycrystal at 0 K. They say how a perfect crystal gives at first, and nothing of when it yields or breaks. Our DFT code, VASP or ABINIT gives the forces and stresses, and our own scripts fit the constants to them. Outside our DFT code they also relax the atoms, and they correct VASP's stress for its cutoff."}, "notes": ["VASP strained the relaxed crystal, in optB88-vdW."], "values": {"bulk_modulus_in_GPa": 100, "shear_modulus_in_GPa": 34, "Young's_modulus_in_GPa": 92}, "structure": {"cell": {"a": 4.988, "c": 16.24}, "sites": [["Cd", "6b", 0, 0, 0], ["C", "6a", 0, 0, 0.25], ["O", "18e", 0.2598, 0, 0.25]], "relaxed_in": "optB88-vdW", "starting_structure": "a measured one from the Crystallography Open Database"}, "notes_on_the_results": {"notes": ["Elastic constants in GPa (atoms relaxed under strains of about 1%, x along a and y in the plane of a and b): C₁₁ = 182, C₁₂ = 94.4, C₁₃ = 76.0, C₃₃ = 99.5, C₄₄ = 34.4, C₁₄ = 13.7.", "A polycrystal, by Hill's mean: bulk modulus 99.7 GPa, shear modulus 34.4 GPa, Young's modulus 92.4 GPa, Poisson's ratio 0.35."]}, "run_times": {"this_calculation": ["The learned potential PET-OMat, finite-difference Hessian to precondition DFT's relaxation, 4 runs (10 atoms): 4 to 6 s each on 4 vCPUs (AMD EPYC), summing to 20 s.", "VASP, optB88-vdW relaxation in a fixed cell for the elastic constants, 4 runs (10 atoms, 196 k-points): from 2.6 min (3 steps) to 3.1 min (4 steps) on 16 vCPUs (AMD EPYC), summing to 12 min.", "Together these used 3.2 vCPU-hours."]}}